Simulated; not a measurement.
{"formula": "Pr2MoB2O9", "space_group": "P-1", "property": "point defect", "of": {"defect": "interstitial O"}, "method": {"name": "r²SCAN supercell at one k-point, searched from several starting structures in PBEsol, corrected for its size, and set against HSE06's band edges", "program": "VASP 6.6.1, with our DFT code for the band edges and the permittivity, and pydefect 0.10.1 for the correction"}, "notes": ["Charges from +2 to −2 were calculated, in a supercell of 84 atoms whose images lie 10.0 Å apart. There, at one mean-value k-point, away from Γ, VASP relaxed 16 defect structures with PBEsol, and then, with r²SCAN, the best at each charge that the defect held. A relaxation stops, often at its first step in the second functional, once it is predicted to gain under 4 meV more in the first or 8 meV in the second, and that gain is counted. One that runs out of steps may have up to 50 meV left. The size correction (after Kumagai and Oba) uses a static permittivity of 9.6 to 11.4 by axis.", "Each charge's spin was chosen at a k-point that splits degenerate levels, and in PBEsol unless another came close there, so a higher one may be the true one. Only its likeliest places were calculated, so a lower one may have been missed. Only the nearest neighbours are listed, so longer bonds may be left out.", "The remaining notes are on the crystal's structure and ground state.", "Pr is calculated as trivalent, with its 4f electrons held in the core, so their moment and levels are left out. Its PAW file is pslibrary's, regenerated with an added f projector that was set by agreement with VASP.", "Pr's filled 4f level can really lie above the anions' bands, and narrow the gap greatly.", "The gap in r²SCAN is usually too narrow, unless a real 4f level lies inside it."], "caution": "Some of these results are doubtful; see the notes after them.", "structure": {"cell": {"a": 5.311, "b": 7.036, "c": 10.633, "alpha": 74.89, "beta": 76.24, "gamma": 73.38}, "sites": [["Pr", "2i", 0.1304, 0.4204, 0.3145], ["Pr", "2i", 0.3449, 0.2948, 0.9519], ["Mo", "2i", 0.4666, 0.7905, 0.4193], ["B", "2i", 0.0425, 0.9114, 0.1369], ["B", "2i", 0.2386, 0.7483, 0.8443], ["O", "2i", 0.0248, 0.7182, 0.1448], ["O", "2i", 0.0471, 0.6444, 0.8599], ["O", "2i", 0.1904, 0.9569, 0.8151], ["O", "2i", 0.1925, 0.3165, 0.5567], ["O", "2i", 0.2663, 0.9754, 0.0765], ["O", "2i", 0.2677, 0.7093, 0.5697], ["O", "2i", 0.3595, 0.0552, 0.378], ["O", "2i", 0.4211, 0.6729, 0.2993], ["O", "2i", 0.4897, 0.6366, 0.8656]], "relaxed_in": "r²SCAN", "starting_structure": "a measured one from the Crystallography Open Database"}, "values": {"stable_charges": null, "transition_levels": null, "formation_energy_with_fermi_level_at_valence_band_top_eV": null, "formation_energy_with_fermi_level_in_mid_gap_eV": null}, "ground_state": {"method": "r²SCAN", "program": "our DFT code", "energy_above_hull_meV_per_atom": 0, "magnetic_order_without_4f_moments": "none"}, "notes_on_the_results": {"notes": ["The band edges are HSE06's, by our DFT code, 4.7 eV apart. Aligned by the mean electrostatic potential, HSE06's valence-band top lies 0.80 eV below r²SCAN's, and its conduction-band bottom 0.35 eV above r²SCAN's, whose gap is 3.58 eV with the supercell's settings. The 4f electrons of Pr are held in the core, so any band edge, level or trapping that they would bring is left out. Unless it is said below, a deep level stays put while those edges move, so its depth changes by that edge's shift.", "The defect's levels aren't settled, since at a charge of +2 a run didn't finish or didn't settle.", "The study goes on without counting those runs of the defect, so none of the numbers below is settled. As the Fermi level rises through the gap, the defect's charge goes from +2 to +1, then 0, then −2. (+2/+1) lies 0.02 eV above the valence-band top and 4.71 eV below the conduction-band bottom. (+1/0) lies 0.92 eV above the valence-band top and 3.82 eV below the conduction-band bottom. (0/−2) lies 2.38 eV above the valence-band top and 2.36 eV below the conduction-band bottom. It takes more than one electron at once (negative U), and there the charge −1 lies 0.13 eV higher. But one of the defect's orbitals is on the border between those that move with their band edge and those that don't, which leaves its level (+2/+1) unsettled.", "At a charge of −2, it has 1 Mo at 1.83 Å and 2 Pr at 2.40 to 2.53 Å, and 2 O atoms have moved 0.8 to 0.9 Å away from it. At a charge of 0, it has 1 O at 1.50 Å, and one O atom has moved 0.8 Å away from it. At a charge of +1, with one unpaired electron and 78% of the atoms' spin on two O, it has 1 O at 1.37 Å. At a charge of +2, it has 1 O at 1.38 Å.", "Formation energy, not settled: 2.40 eV with the Fermi level in mid-gap (1.46 eV at the valence-band top and −2.32 eV at the conduction-band bottom), under the conditions of growth that favour the defect most, with a chemical potential, counted from the element at 0 K, of −1.10 eV for O, in equilibrium with O₂ gas at 1000 K and 1 bar. Under the conditions that favour it least, it costs 1.34 eV more. Where the energy is below zero, the defect would form until it had moved the Fermi level. The competing phases have Pr only as trivalent, so a real phase with another valence could raise the defect's least cost.", "At a charge of −1 the defect can capture an electron from the conduction-band bottom, which frees 2.49 eV. Its luminescence isn't settled, since its levels aren't, so these numbers are only for information. The atoms then move, by 8.0 amu^½ Å in mass-weighted distance, and give 1.93 eV to phonons, so the emission peaks at 0.56 eV. Of that relaxation, 0.41 eV is the correction for the cell's size, mostly for the ions' polarisation beyond it. The motion and its forces are only those within the cell. By the forces that set off that motion, the phonons' mean energy is 55 meV, and so the Huang–Rhys factor is 35. That makes the band 0.77 eV wide at half its height in the cold, and 0.86 eV at 300 K. The two states' parabolas cross 0.04 eV up, which is the classical barrier to capture without light. Any error in HSE06's gap passes into these energies. This capture is at the level (−1/−2), 2.25 eV above the valence-band top and 2.49 eV below the conduction-band bottom. That isn't among the levels above, since the state at a charge of −1 misses being stable by 0.13 eV where it comes nearest. In that state, with one unpaired electron and 85% of the atoms' spin on two O, it has 1 Mo at 1.96 Å, 1 O at 2.08 Å and 2 Pr at 2.34 to 2.55 Å, and one O atom has moved 0.9 Å away from it.", "At a charge of +2 at least one starting structure didn't settle, or rearranged the whole cell, and is left out. A real Pr ion may take a hole itself, and turn tetravalent, so a state or level that has holes on other atoms may not be real. That near the valence-band top, and at so high a charge, (+2/+1) may not lie in the gap at all, given the error of the correction for the cell's size."], "on_the_method": {"known_error": "This sort of defect wasn't checked systematically, but donors' levels deeper than 0.1 eV were 0.4 eV from measured ones on average, and anion vacancies' 0.6 eV; formation energies were 0.5 eV off for Schottky and Frenkel pairs, nearly all in halides, and a like calculation of neutral oxygen vacancies was 0.8 eV off."}}, "run_times": {"this_property": ["Our DFT code, r²SCAN single point (28 atoms, 24 k-points): 22 s on 4 vCPUs (AMD EPYC).", "Our DFT code, HSE06 single point with band energies (28 atoms, 18 k-points, bands at 5 k-points): 2.9 min on 16 vCPUs (AMD EPYC).", "Our DFT code, r²SCAN single point with band energies (28 atoms, 64 k-points, bands at 4 k-points): 13 s on 16 vCPUs (AMD EPYC).", "Our DFT code, r²SCAN DFPT Γ-point phonons, permittivity and Born charges with their ground state (28 atoms, 24 k-points): 31 min on 16 vCPUs (AMD EPYC).", "pydefect, finite-size charge corrections, 16 runs: 2 to 3 s each on 4 vCPUs (AMD EPYC), summing to 40 s.", "Its runs, timed or not, include those on the perfect crystal, and any on an element, but not those behind its hull of competing phases."]}}